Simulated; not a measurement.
{"material": "amorphous As₂₇Sb₁₂Se₅₁.₂Te₉.₈", "family": "chalcogenide glasses", "design": {"Ge": 0, "As": 27, "Sb": 12, "Si": 0, "Ga": 0, "chalcogens": {"Se": 84, "Te": 16}}, "nominal_atomic_percent": {"As": 27, "Sb": 12, "Se": 51.24, "Te": 9.76}, "method": "One small cell of this glass, which a learned potential quenched from the melt. r²SCAN-D3 in the DFT code relaxed the atoms without spin, in a cell whose volume the potential had set, and HSE06 was run on the result. A gap lies between a cell's highest filled and lowest empty levels at Γ. The gap without tail states leaves about four orbitals per hundred atoms out of each band. The formation energy is from the elements' crystals, with no correction. The quench is many orders of magnitude faster than any real melt's, and the glass has no hydrogen or pores, so a deposited film may be denser or lighter. This composition may crystallise or unmix when it is really melted. In tests r²SCAN-D3 lowered the potential's resting cells by 20 to 75 meV/atom, so the potential's structures are approximate. No glass with Sb and without Ge was compared with measurements. In such selenides this potential has given Sb four Se at 2.72 Å, where measured Ge–Ga–Sb–Se glasses have three at 2.58 Å, so this network may be its artefact.", "check_against_measurements": "None of these values has been checked against measurements.", "atoms_in_the_cell": {"As": 22, "Sb": 10, "Se": 42, "Te": 8}, "shows_crystalline_order": false, "formation_energy_ev_per_atom": -0.052, "relaxation": {"converged": true, "steps": 25, "energy_change_ev": -1.984, "largest_force_left_ev_per_angstrom": 0.057}, "structure_from_the_learned_potential": {"cubic_cell_side_angstrom": 13.657, "positions_angstrom": {"As": [[5.412, 8.192, 9.976], [4.26, 1.61, 9.394], [7.778, 12.692, 12.577], [1.125, 5.378, 13.656], [7.727, 10.949, 10.706], [6.779, 0.088, 3.091], [10.725, 4.672, 0.089], [3.173, 0.05, 2.701], [8.411, 0.508, 6.383], [12.168, 9.082, 3.92], [0.156, 3.038, 6.836], [11.334, 10.415, 0.744], [10.578, 3.597, 6.183], [10.548, 9.164, 7.177], [5.604, 6.625, 1.848], [7.301, 10.309, 6.199], [11.87, 9.72, 10.58], [10.289, 10.757, 4.308], [6.196, 4.58, 3.178], [8.384, 7.928, 3.599], [11.17, 2.429, 10.98], [7.271, 4.421, 12.952]], "Sb": [[2.106, 6.053, 7.597], [0.581, 1.783, 1.08], [2.939, 8.542, 4.688], [0.131, 5.137, 11.101], [1.514, 9.91, 1.699], [5.811, 4.853, 8.37], [12.102, 12.873, 7.246], [1.744, 9.032, 10.007], [4.727, 1.733, 5.721], [1.342, 12.861, 9.839]], "Se": [[1.095, 8.187, 6.473], [2.761, 11.106, 11.116], [11.882, 12.501, 4.646], [11.048, 13.638, 10.614], [5.059, 1.552, 2.159], [10.772, 2.287, 13.357], [2.064, 13.265, 0.603], [3.859, 9.4, 0.646], [11.496, 8.239, 1.762], [0.333, 11.176, 7.806], [11.261, 7.365, 5.267], [2.978, 0.844, 7.486], [8.433, 1.619, 4.24], [6.453, 9.291, 4.165], [10.047, 1.771, 7.705], [2.137, 10.925, 4.005], [10.08, 11.475, 8.144], [6.305, 9.402, 11.865], [5.437, 12.696, 13.047], [12.362, 2.522, 4.959], [4.556, 6.709, 7.033], [11.373, 7.868, 9.066], [2.408, 3.374, 0.129], [3.675, 3.976, 9.602], [9.541, 11.329, 2.07], [11.246, 5.578, 11.56], [5.13, 5.339, 13.526], [3.404, 7.301, 11.037], [6.158, 2.407, 12.081], [13.562, 2.553, 10.963], [6.89, 6.303, 10.234], [5.516, 13.003, 5.004], [7.826, 1.02, 11.159], [1.783, 4.379, 5.644], [7.773, 7.462, 1.297], [1.586, 1.7, 3.482], [12.227, 4.664, 7.666], [6.708, 1.892, 7.406], [1.526, 7.522, 2.763], [8.246, 8.442, 7.386], [13.622, 8.656, 11.876], [2.898, 0.97, 11.217]], "Te": [[7.768, 5.692, 4.9], [12.998, 12.736, 11.95], [9.949, 9.405, 12.357], [12.853, 4.787, 1.699], [5.507, 11.179, 1.46], [6.001, 12.346, 9.159], [8.028, 3.46, 1.661], [4.958, 10.463, 7.482]]}}, "structure_relaxed_by_dft": {"cubic_cell_side_angstrom": 13.657, "positions_angstrom": {"As": [[5.237, 8.209, 10.09], [4.166, 1.956, 9.503], [7.912, 12.67, 12.534], [1.459, 5.341, 0.103], [7.693, 11.08, 10.535], [6.683, 13.648, 3.247], [10.874, 4.509, 0.529], [3.27, 0.047, 2.924], [8.031, 0.518, 6.564], [12.14, 8.312, 3.496], [0.269, 2.7, 6.105], [11.55, 10.075, 0.506], [10.621, 3.474, 6.492], [10.847, 9.223, 6.964], [5.592, 6.502, 1.976], [7.416, 10.487, 6.118], [12.018, 9.774, 10.351], [10.748, 10.762, 4.094], [6.155, 4.548, 3.41], [8.262, 8.008, 3.861], [11.229, 2.344, 11.28], [7.479, 4.286, 13.159]], "Sb": [[1.351, 6.219, 7.378], [0.558, 1.823, 0.974], [2.453, 8.518, 4.175], [0.136, 5.086, 11.35], [1.513, 10.759, 1.361], [5.039, 5.074, 8.205], [12.434, 12.814, 7.109], [1.836, 8.936, 10.006], [4.619, 1.977, 5.784], [1.385, 12.966, 9.851]], "Se": [[0.741, 8.398, 6.093], [2.878, 11.134, 10.888], [12.27, 12.474, 4.449], [11.15, 13.625, 10.8], [5.072, 1.585, 2.312], [10.633, 2.167, 13.62], [2.473, 13.208, 0.688], [3.787, 9.555, 0.86], [11.137, 7.876, 1.369], [0.493, 11.114, 7.921], [11.314, 6.583, 4.695], [2.99, 0.966, 7.596], [8.631, 1.069, 4.252], [6.229, 9.302, 4.375], [10.005, 1.43, 7.667], [1.803, 11.028, 3.931], [10.345, 11.453, 7.858], [6.268, 9.573, 11.791], [5.641, 12.783, 13.263], [11.964, 2.662, 4.638], [3.795, 7.132, 7.257], [11.592, 7.887, 8.849], [2.609, 3.26, 0.176], [3.1, 4.167, 9.685], [9.969, 11.333, 1.912], [11.365, 5.567, 12.11], [5.411, 5.506, 13.483], [3.392, 7.46, 11.493], [6.131, 2.467, 12.238], [13.643, 2.462, 11.464], [6.598, 6.205, 9.941], [5.424, 13.184, 5.253], [7.665, 1.068, 11.14], [1.704, 4.552, 5.422], [7.765, 7.424, 1.615], [1.512, 1.698, 3.449], [12.573, 3.78, 7.877], [6.789, 2.504, 7.153], [0.716, 7.84, 2.367], [8.517, 8.601, 7.216], [13.609, 8.591, 11.764], [3.188, 0.868, 11.314]], "Te": [[7.567, 5.809, 5.163], [13.146, 12.585, 12.006], [10.017, 9.525, 12.123], [13.243, 4.536, 1.81], [5.618, 11.181, 1.627], [6.092, 12.67, 9.147], [7.996, 3.387, 1.93], [5.283, 10.532, 7.615]]}}, "run_times": ["a learned potential's quench at 0.5 K/ps in LAMMPS, 4 melts to a run, 4 runs (400 atoms): 4,190 to 6,364 s each on 4 vCPUs (AMD EPYC, Intel Xeon).", "a learned potential's quench of 6 small cells in LAMMPS (82 atoms): 231 s on 4 vCPUs (AMD EPYC).", "r²SCAN-D3 relaxation, 6 runs (78 to 82 atoms): 189 to 776 s each on 16 vCPUs (AMD EPYC, Intel Xeon).", "r²SCAN-D3 single point, 6 runs (78 to 82 atoms): 10 to 31 s each on 16 vCPUs (AMD EPYC, Intel Xeon).", "HSE06 single point, 6 runs (78 to 82 atoms): 33 to 82 s each on 16 vCPUs (AMD EPYC, Intel Xeon)."]}